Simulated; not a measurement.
{"formula": "RbTiF5", "space_group": "Imma", "property": "band gap under pressure", "method": {"name": "r²SCAN, from cells of slightly less and more volume with the shape and atoms relaxed, at 0 K", "program": "dft", "known_error": "In our tests of r²SCAN on nine mostly stiff crystals without moments, the gap's dE/d ln V was on average 1.0 eV from the measured one and its dE/dP 7 meV per GPa, though a soft crystal's error per GPa can be many times that."}, "notes": ["The remaining notes are on the crystal's structure and ground state.", "The gap of a halide in r²SCAN is typically 25 to 35% too narrow, by our tests."], "caution": "Some of these results are doubtful; see the notes after them.", "structure": {"cell": {"a": 7.729, "b": 7.989, "c": 7.901}, "sites": [["Rb", "4e", 0, 0.25, 0.7275], ["Ti", "4c", 0.25, 0.25, 0.25], ["F", "4e", 0, 0.25, 0.2932], ["F", "8g", 0.25, 0.0199, 0.25], ["F", "8i", 0.2144, 0.25, 0.0204]], "relaxed_in": "r²SCAN", "starting_structure": "a calculated one from the Alexandria database"}, "values": {"gap_slope_with_pressure_meV_per_GPa": -2.6, "gap_slope_with_log_volume_eV": 0.05, "least_direct_gap_slope_with_log_volume_eV": -0.01, "hydrostatic_bulk_modulus_GPa": 18.5}, "ground_state": {"method": "r²SCAN", "program": "dft", "energy_above_hull_meV_per_atom": 29, "band_gap_eV": 4.62, "magnetic_order": "none"}, "notes_on_the_results": {"notes": ["With 2% less and more volume (steps of 0.02 in ln V), and the shape and atoms relaxed, the pressure changes by +0.42 and −0.32 GPa, which is a bulk modulus of 18.5 GPa. Each 1% of volume changes a by 0.26%, b by 0.28% and c by 0.46%.", "The r²SCAN gap changes by −1 meV when squeezed and by +1 meV when stretched, so dE/d ln V is 0.05 eV and dE/dP is −2.6 meV per GPa.", "The least direct gap changes by 0 meV when squeezed and by −1 meV when stretched, so its dE/d ln V is −0.01 eV and its dE/dP is 0.7 meV per GPa.", "Its elastic constants didn't settle whether the structure is mechanically stable, and these results are for it with its symmetry kept.", "A slope of under 1 eV in the volume is within the method's error, so even its sign is unsure.", "The remaining notes are on the crystal's structure and ground state.", "The crystal lies 29 meV per atom above another structure of this formula, one built by analogy with a form of RbCrF₅, in space group Pmc2_1."]}, "run_times": {"this_property": ["r²SCAN relaxation in a fixed cell, 8 runs (14 atoms, 192 k-points): from 8 s (1 step) to 19 s (5 steps) on 16 vCPUs (Intel Xeon), summing to 1.7 min.", "r²SCAN single point with band energies, 3 runs (14 atoms, bands at 40 k-points): from 11 s (45 k-points) to 11 s (32 k-points) on 4 vCPUs (Intel Xeon), summing to 33 s.", "Together these used 29 vCPU-minutes."]}}